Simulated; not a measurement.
{"formula": "Pd3P2S8", "space_group": "P-3m1", "property": "self-trapping of a carrier as a small polaron", "of": {"carrier": "electron"}, "method": {"name": "r²SCAN+rVV10 supercell at one k-point, searched from several distortions in PBEsol, with the carrier's self-interaction avoided by taking its energy from an orbital of the distorted, neutral cell and its forces from a run with a twentieth of it, and corrected for the cell's size", "program": "VASP 6.6.1, with our DFT code for the permittivities, and pydefect 0.10.1 for the correction", "known_error": "In 34 cases in oxides and halides, of which only three were free holes, it agreed with measurement on whether a carrier traps itself."}, "notes": ["A starting distortion around a single atom was calculated for Pd, and for no other element.", "The remaining notes are on the crystal's structure and ground state.", "The gap in r²SCAN+rVV10 is typically 20 to 30% too narrow, by our tests."], "structure": {"cell": {"a": 6.882, "c": 7.242}, "sites": [["Pd", "3e", 0.5, 0, 0], ["P", "2d", "1/3", "2/3", 0.3333], ["S", "2d", "1/3", "2/3", 0.5972], ["S", "6i", 0.1794, 0.8206, 0.1872]], "relaxed_in": "r²SCAN+rVV10", "starting_structure": "a measured one from the Crystallography Open Database"}, "values": {"trapping_energy_eV": 0.0}, "ground_state": {"method": "r²SCAN+rVV10", "program": "our DFT code", "energy_above_hull_meV_per_atom": 0, "magnetic_order": "none"}, "notes_on_the_results": {"notes": ["The supercell has 52 atoms, and its images lie 10.0 Å apart. In that cell, at one mean-value k-point, away from Γ, VASP relaxed two starting distortions with PBEsol, and then with r²SCAN+rVV10 the lowest that stayed localised and the likeliest that didn't. In r²SCAN+rVV10, at that k-point, the undistorted cell's lowest empty orbital is 60% on Pd and 39% on S, counting only what lies within spheres about the atoms, which would miss much of it if it is s-like. The electron's level is the energy of the lowest empty orbital of the distorted, neutral cell.", "A localised electron is only metastable, and costs 0.07 eV more than a free one at the conduction-band bottom. So the trapping energy is given as 0, though that cost is within this method's error. Its level lies 0.13 eV below that edge, and the distortion costs 0.20 eV.", "43% of its orbital is on one Pd, with 33% in all on four S nearby. The Pd's 4 bonds to S, of 2.34 Å, lengthen by 0.10 Å.", "These energies already include pydefect's correction for the cell's small size, mostly for the ions' polarisation beyond it. It lowers the electron's energy by 0.02 eV and deepens its level by 0.05 eV, but those parts depend on the supercell, and only the totals belong to the crystal. The correction uses a high-frequency permittivity of 6.4 to 6.6 by axis, and a static permittivity of 6.9 to 8.1 by axis."]}, "run_times": {"this_property": ["Our DFT code, r²SCAN single point, 2 runs (13 atoms): 10 s (48 k-points) and 12 s (144 k-points) on 4 vCPUs (AMD EPYC).", "Our DFT code, r²SCAN single point with band energies, 2 runs (13 atoms, 48 k-points): 9 s (bands at 19 k-points) and 13 s (bands at 40 k-points) on 4 vCPUs (AMD EPYC).", "Our DFT code, r²SCAN DFPT Γ-point phonons, permittivity and Born charges with their ground state (13 atoms, 4×4×4 k-mesh, further k-points of its own for the field's response): 40 s on 16 vCPUs (AMD EPYC).", "pydefect, finite-size charge corrections, 4 runs: 2 to 5 s each on 4 vCPUs (Intel Xeon), summing to 13 s."]}}